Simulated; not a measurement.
{"formula": "Tl3BiSc2Te6", "space_group": "C2/m", "property": "effective masses", "method": {"name": "r²SCAN+rVV10 without spin–orbit coupling or phonons, as the bare bands' conductivity masses, averaged over each edge's carriers at 300 K", "program": "The DFT code and BoltzTraP2 26.3.1", "known_error": "In our tests on two lead chalcogenides, of whose gaps spin–orbit coupling takes much, masses without it were about four times the measured ones or more."}, "notes": ["A carrier's mass is the harmonic mean over directions.", "The distance to the next band is the least at one k-point, among the states within 0.1 eV of the edge.", "Coordinates of k are in the reciprocal axes of the conventional cell.", "The remaining notes are on the crystal's structure and ground state.", "Without spin–orbit coupling, the gap in r²SCAN+rVV10 of a compound of Pb, Bi or Po can be far wider than the real one, as it is in PbTe and Bi₂Te₃.", "With spin–orbit coupling a gap in r²SCAN+rVV10 is usually too narrow, so it needn't be nearer the real one than the gap without."], "caution": "Some of these results are doubtful; see the notes after them.", "structure": {"cell": {"a": 7.511, "b": 13.003, "c": 8.353, "beta": 107.42}, "sites": [["Tl", "2a", 0, 0, 0], ["Tl", "4g", 0, 0.3395, 0], ["Bi", "2d", 0, 0.5, 0.5], ["Sc", "4h", 0, 0.1679, 0.5], ["Te", "4i", 0.2187, 0, 0.707], ["Te", "8j", 0.2453, 0.3252, 0.7111]], "relaxed_in": "r²SCAN+rVV10", "starting_structure": "a calculated one from the Alexandria database"}, "values": {"electron_mass_mₑ": 0.3, "electron_masses_by_direction_mₑ": {"at 13° from [10−1]": 0.29, "along b": 0.3, "at 19° from [101]": 0.32}, "electron_density_of_states_mass_mₑ": 0.67, "effective_density_of_conduction_states_at_300_K_per_cm3": 1.4e+19, "conduction_bottom_at": "zone-boundary point k = (0.5, 0.5, −0.5)", "distance_to_the_next_conduction_band_eV": 0.28, "hole_mass_mₑ": 0.23, "hole_masses_by_direction_mₑ": {"at 2° from the normal to the ab plane": 0.17, "at 2° from a": 0.29, "along b": 0.3}, "hole_density_of_states_mass_mₑ": 0.24, "effective_density_of_valence_states_at_300_K_per_cm3": 2.9e+18, "valence_top_at": "zone-boundary point k = (0, 0, 0.5)", "distance_to_the_next_valence_band_eV": 1.16}, "ground_state": {"method": "r²SCAN+rVV10", "program": "dft", "energy_above_hull_meV_per_atom": 6, "magnetic_order": "none"}, "notes_on_the_results": {"notes": ["Spin–orbit coupling, which is left out, takes much of HSE06's gap, so the real masses may be far from these, and even several times lighter.", "With spin–orbit coupling HSE06 leaves little or no gap, so the real crystal may be a semimetal without these band edges.", "The remaining notes are on the crystal's structure and ground state.", "Spin–orbit coupling takes the ground state's density of states at the Fermi level from 0.00 to 0.04 per eV per atom."]}, "run_times": {"this_property": ["r²SCAN+rVV10 single point with band energies, 6 runs (12 atoms, 63 k-points): from 12 s (bands at 55 k-points) to 83 s (bands at 320 k-points) on 16 vCPUs (Intel Xeon), summing to 4.8 min.", "BoltzTraP2, band interpolation and Boltzmann transport (12 atoms, 4 bands, 702 irreducible k-points): 24 s on 4 vCPUs (Intel Xeon).", "Together these used 78 vCPU-minutes."]}}